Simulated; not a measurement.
{"step": "Ni(EtCp)2* + H* → Ni(EtCp)* + EtCpH*", "covered_by": "H*, 18 in the cell, or 11.0 a nm²", "abbreviations": {"EtCpH": "1-ethylcyclopentadiene, C7H10", "EtCp": "ethylcyclopentadienyl, C7H9"}, "face": "NiAl(110)", "about": "Part of a network of reactions for the thermal atomic layer deposition of NiAl on itself. The slab was cut from the crystal at rev-vdW-DF2's lattice (a = 2.881 Å), and is 6.2 Å thick, with its lowest 50% of atoms held and Al and Ni outermost. In rev-vdW-DF2 it had the lowest surface energy of 8 endings of 5 low-index faces that aren't polar, each in its smallest cell, at chemical potentials midway between those of the film's equilibria with its two neighbouring solids. In rev-vdW-DF2's tests of this slab with Cl, CO and an adatom, a finer k-mesh than the energies' moved an energy of adsorption by up to 0.02 eV (1.2%), a wider cell (where the site was the same) by 0.01 eV (1.1%), and more held layers by 0.04 eV (2.9%), where the percentages are of those energies' mean size.", "method": "Plane-wave PAW DFT in our DFT code. rev-vdW-DF2 made the structures and vibrations, from starts that learned potentials proposed, and r²SCAN+rVV10, optB88-vdW and RPBE are single points on those structures. optB88-vdW is close kin to rev-vdW-DF2, so their agreement shows little. RPBE has no dispersion, so it binds large fragments too weakly, to the slab and to each other. A star marks what is adsorbed. Energies are electronic, with no zero-point energy unless they say so. PET-MAD ran with D3 dispersion. The slab is Al56Ni56, with its lowest 56 atoms held, in a cell of 1.64 nm² by 27.5 Å, with a dipole correction. Its k-mesh is 2×2 shifted for structures and 3×3 for energies, which are extrapolated from a Gaussian smearing of 0.2 eV. Each energy had a search for lower electronic states. rev-vdW-DF2's also tested for a magnet, and the other methods have spin only where it found one. In a bond or a structure the slab's atoms are marked (s) and the layer's (l), and z is from the slab's highest atom under the layer alone. Atoms count as bonded within 1.22 times the sum of their covalent radii plus 0.1 Å, and hollows of different stacking aren't told apart. Wavenumbers are with the slab held still, so by the reduced mass the stretch of a bond to one of its atoms is too low, by up to about half where that atom is much the lighter. The layer is held still too, so the stretch of a heavy atom's bond to one of its light atoms can be several times too low. The layer's copies are spectators, and whatever the equation names is added to them. Every structure has that same count, which stay whole on the slab but are arranged anew, and its energy is taken against the layer alone, as its own search arranged it, which needn't be the lowest way. What is added can squeeze the spectators into the rest of a small cell, which can cost more than on a wide face at this coverage. Only a metal atom that is added, bare or in a complex, may bond to spectators, and not if one of its ligands is their like. Any other bond to one counts as another species, and so as another step. Whether such a layer would form, or last at a process's temperature, isn't tested here. Each reactant and product is at its lowest found, in a cell of its own with the whole layer. But Ni(EtCp)2* was sought by landing the free molecule, so a lower form may lie behind a barrier. A path may pass through such a form, and the values still count from the given one.", "the_layer_alone_in_rev-vdW-DF2": {"copies_by_their_bonds": {"H to 1 Al and 2 Ni": 13, "H to 1 Al and 1 Ni": 3, "H to 2 Al and 1 Ni": 2}}, "search": "The learned potential PET-MAD began 64 scans, and refined the lowest. DFT tried 2 of its lowest paths, and a lower one may exist. Moves between sites, of the spectators too, are taken to be faster than the step.", "known_errors": ["Against 15 barriers of small molecules on Ru, Rh, Ir and NiAl, derived from measurements (three are those of functionals that match molecular beams, one of them RPBE), the mean absolute error was 0.41 eV (46% of the mean size) in rev-vdW-DF2, 0.50 (55%) in r²SCAN+rVV10, 0.35 (39%) in optB88-vdW and 0.16 (18%) in RPBE. On average rev-vdW-DF2 put the 7 from the gas 0.56 eV (77%) too low, the 5 splittings on the surface 0.29 eV (31%) too low and the 3 recombinations 0.28 eV (22%) too high. In rev-vdW-DF2, 29 differences between them of over 0.2 eV (0.87 on average) were 58% off, and 86% had the right sign. So rev-vdW-DF2 missed our pass mark (0.2 eV and 25%, with differences under 50% off and 85% right in sign). RPBE met it. Trends between faces are barely tested. No measured case had a halogen, a precursor or a large ligand, or was on Mo or a silicide.", "In all 26 whole reactions that were checked against tabulated enthalpies (of metal halides, carbonyls and RuO₄), all four methods put the way from the gaseous precursor to the film too far uphill, by a mean 1.6 to 1.9 eV a molecule (47% to 57% of the mean size). Their spread doesn't show this error, and how it's shared among the steps is unknown.", "That check is of clean faces. Among spectators only two values were checked, water's binding among O on Ru and CO's barrier to burning among O on Rh (with 0.44 of a layer, against the measured 0.5), and the mean absolute error was 0.18 eV (20% of the mean size) in rev-vdW-DF2, 0.33 (37%) in r²SCAN+rVV10, 0.18 (21%) in optB88-vdW and 0.27 (30%) in RPBE. These are too few for a pass.", "A lower arrangement may exist. A fragment that is no step's reactant has seldom had such a start.", "Of 161 random states and tops on covered faces, a search twice as long from another seed found one lower by over 0.1 eV for 29 (18%), by 1.12 eV at most, and only a higher one for 25. It found one for 1 of the 2 that had none.", "In 14 random cases with no spin in the narrower cells, VASP's r²SCAN+rVV10 gave the saddles' heights over their two ends within 0.008 eV of this program's on average (1.0% of their mean size), and 0.04 eV at worst."], "outcome": "On the lowest proposed path DFT couldn't converge this step's saddle, so the barrier is only an estimate, which may be too high or too low. The top is no stationary point: DFT relaxed it with its reacting coordinates held where PET-MAD's path was highest, and with springs on any other bond within the adsorbate that was about to part. ", "in_rev-vdW-DF2": {"apart": {"Ni(EtCp)2*": "no bond to the slab", "H*": "H to 1 Al and 2 Ni"}, "at_the_top": {"bonds_to_the_slab_Å": {"C30–Al(s)": [2.19], "H34–Ni(s)": [1.69]}, "own_bonds_Å": {"C2–C6": 1.53, "Ni1–C9": 2.13, "C6–C9": 1.5, "Ni1–C10": 2.14, "C9–C10": 1.43, "Ni1–C12": 2.13, "C10–C12": 1.43, "Ni1–C14": 2.12, "C12–C14": 1.42, "Ni1–C16": 2.07, "C9–C16": 1.44, "C14–C16": 1.43, "C18–C22": 1.53, "C22–C25": 1.5, "C25–C26": 1.41, "C26–C28": 1.39, "Ni1–C30": 2.33, "C28–C30": 1.44, "Ni1–C32": 2.07, "C25–C32": 1.43, "C30–C32": 1.49, "Ni1–H34": 1.58}, "bader_charge_e": -0.45, "bader_charges_e": {"Ni1": 0.59, "C2": 0.03, "C6": 0.07, "C9": -0.08, "C10": -0.11, "C12": -0.1, "C14": -0.1, "C16": -0.12, "C18": 0.03, "C22": 0.06, "C25": -0.02, "C26": -0.04, "C28": -0.05, "C30": -0.48, "C32": -0.17}, "work_function_eV": {"the_layer_alone": 4.53, "with_it": 4.04}, "moment_of_the_cell_μB": 0.68, "wavenumbers_cm-1": "42 45 47 50 66 73 77 79 92 99 110 119 144 176 206 230 241 251 285 293 311 327 360 417 428 546 556 588 597 606 624 636 664 704 746 755 761 763 783 789 808 819 839 864 879 883 904 953 970 981 1005 1019 1028 1037 1043 1045 1054 1055 1070 1178 1184 1195 1215 1239 1243 1275 1288 1291 1322 1341 1348 1363 1364 1383 1409 1418 1430 1441 1444 1450 1452 1462 1463 1519 2891 2893 2896 2923 2928 2938 2944 2999 3003 3010 3011 3032 3098 3113 3116 3130 3141 3151", "to_the_nearest_spectators_Å": ["H31–H(l) 2.04", "H34–H(l) 2.06", "H33–H(l) 2.38"]}}, "notes": ["Some of the clean face's values are from a cell of another width.", "The clean face's top is no saddle."], "run_times": ["a search for a fragment's layers with the learned potential PET-MAD (151 atoms): 2,914 s on 16 vCPUs (AMD EPYC).", "anneals by molecular dynamics, and relaxations with a learned potential, and not DFT (130 atoms): 34 s on one shared H100.", "relaxations with a learned potential, and not DFT (130 atoms): 1 s on one shared H100.", "rev-vdW-DF2 relaxation of a slab in our DFT code, 4 runs (130 atoms): 80 to 413 s each on 16 vCPUs (AMD EPYC, Intel Xeon).", "rev-vdW-DF2 single point on a slab in our DFT code, with a search for lower electronic states, 3 runs (130 atoms): 43 to 1,575 s each on 16 vCPUs (AMD EPYC, Intel Xeon).", "a search for a fragment's poses with the learned potential PET-MAD (145 atoms): 639 s on 16 vCPUs (AMD EPYC).", "a search for a step's saddles with the learned potential PET-MAD, 2 runs (146 to 164 atoms): 7,182 to 9,709 s each on 16 vCPUs (Intel Xeon).", "a search for a fragment's poses among spectators with the learned potential PET-MAD (163 atoms): 714 s on 16 vCPUs (Intel Xeon).", "rev-vdW-DF2 search for a saddle and its ends in our DFT code, with the learned potential PET-MAD choosing the steps (164 atoms): 36,965 s on 16 vCPUs (Intel Xeon).", "r²SCAN+rVV10 single point on a slab in our DFT code, with a search for lower electronic states (130 atoms): 519 s on 16 vCPUs (Intel Xeon).", "optB88-vdW single point on a slab in our DFT code, with a search for lower electronic states (130 atoms): 133 s on 16 vCPUs (Intel Xeon).", "RPBE single point on a slab in our DFT code, with a search for lower electronic states (130 atoms): 71 s on 16 vCPUs (AMD EPYC).", "rev-vdW-DF2 single point on a slab in our DFT code, with a search for lower electronic states (164 atoms): 393 s on 32 vCPUs (Intel Xeon).", "r²SCAN+rVV10 single point on a slab in our DFT code, with a search for lower electronic states (164 atoms): 431 s on 32 vCPUs (Intel Xeon).", "optB88-vdW single point on a slab in our DFT code, with a search for lower electronic states (164 atoms): 262 s on 32 vCPUs (AMD EPYC).", "RPBE single point on a slab in our DFT code, with a search for lower electronic states (164 atoms): 331 s on 32 vCPUs (Intel Xeon).", "rev-vdW-DF2 force constants of an adsorbate by finite differences in our DFT code, 6 runs (164 atoms): 2,332 to 6,613 s each on 16 vCPUs (Intel Xeon)."]}